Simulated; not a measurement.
{"formula": "Bi6GeTe10", "space_group": "R-3m", "property": "Bader charges", "method": {"name": "r²SCAN+rVV10, with Bader's analysis of the density", "program": "our DFT code", "known_error": "In our tests on over 100 crystals, our DFT code's and VASP's mean charges of an element differed by 0.01 e in the median, and by about 0.3 e at most, in perchlorates, where our DFT code's match a calculation with all the electrons."}, "notes": ["Sites are numbered by element in the order of the structure's list, and are given only where an element's atoms differ by 0.05 e or more.", "A Bader charge is not an oxidation state: in a salt it's usually smaller, and in an alloy it also counts how the atoms share the space.", "Our own script averages the atoms' charges, and gives any maximum of the density on a bond between two like atoms of a non-metal or metalloid to those atoms.", "The values leave out spin–orbit coupling.", "The remaining notes are on the crystal's structure and ground state.", "Without spin–orbit coupling, the gap in r²SCAN+rVV10 of a compound of Pb, Bi or Po can be far wider than the real one, as it is in PbTe and Bi₂Te₃.", "With spin–orbit coupling a gap in r²SCAN+rVV10 is usually too narrow, so it needn't be nearer the real one than the gap without."], "structure": {"cell": {"a": 4.37, "c": 104.72}, "sites": [["Bi", "6c", 0, 0, 0.2365], ["Bi", "6c", 0, 0, 0.2979], ["Bi", "6c", 0, 0, 0.4693], ["Ge", "3a", 0, 0, 0], ["Te", "6c", 0, 0, 0.0519], ["Te", "6c", 0, 0, 0.1164], ["Te", "6c", 0, 0, 0.1809], ["Te", "6c", 0, 0, 0.349], ["Te", "6c", 0, 0, 0.4137]], "relaxed_in": "r²SCAN+rVV10", "starting_structure": "a guess, made by putting other elements into another crystal's structure, and relaxing or resizing it with learned potentials"}, "values": {"mean_charges_e": {"Bi": 0.77, "Ge": 0.48, "Te": -0.51}, "charges_of_unlike_sites_e": {"Te1": -0.43, "Te2": -0.67, "Te3": -0.43, "Te4": -0.56, "Te5": -0.44}, "mean_basin_volumes_Å3": {"Bi": 27.2, "Ge": 20.6, "Te": 39.3}}, "ground_state": {"method": "r²SCAN+rVV10", "program": "our DFT code", "energy_above_hull_meV_per_atom": 7, "magnetic_order": "none"}, "run_times": {"this_property": ["Our DFT code, r²SCAN+rVV10 single point with Bader charges (17 atoms, 100 k-points): 29 s on 16 vCPUs (Intel Xeon)."]}}